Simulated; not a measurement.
{"formula": "Li2MnO2", "space_group": "P-3m1", "property": "magnetocrystalline anisotropy and orbital moments", "method": {"name": "r²SCAN with spin–orbit coupling, in the projected form, by second variation", "program": "dft", "known_error": "On insulators with first-row d³ or high-spin d⁵ ions in our tests, it missed the measured anisotropy by up to 0.35 meV per magnetic atom. On eight of those in the DFT code, second variation missed by up to 0.13 meV, which was half of that crystal's measured value, and gave the wrong sign for one with a tiny anisotropy. r²SCAN has no unique form for spins that can tilt. On 60 random magnets with small cells, in the DFT code but with older PAW data and coarser k-meshes, the spin–orbit part in its multicollinear form, which we trust less, differed from the projected form's by a median of 21%, and had the other sign for 6. In the projected form, second variation came within 10% of self-consistent runs for 56 of the 58 of those that had both."}, "notes": ["These values belong to the calculated collinear order, which may well not be the real one, and another order would have others.", "The anisotropy is for 0 K, and includes the dipolar energy. We haven't tested the orbital moments against measurements.", "The remaining notes are on the crystal's structure and ground state.", "A non-collinear magnetic order, of which none was calculated, may be lower.", "In our tests on oxides of divalent Mn or Ni, the gap in r²SCAN with a U was mostly too narrow, by up to 1.8 eV.", "r²SCAN+U can choose the wrong magnetic order, or give one to a crystal that really has none."], "caution": "The crystal's structure or ground state is in some doubt; see the notes after the results.", "values": {"anisotropy_constant_MJ_per_m3": 0.05, "anisotropy_energy_meV_per_magnetic_atom": 0.014, "easy_axis": "[0.50 1 −0.23]", "hard_axis": "a", "direction_is_clear_of_the_known_error": false, "orbital_moments_μB": {"spins along [0.50 1 −0.23]": {"Mn": 0.002}, "spins along [0.42 0.84 1]": {"Mn": 0.002}}}, "structure": {"cell": {"a": 3.169, "c": 5.268}, "sites": [["Li", "2d", "1/3", "2/3", 0.3703], ["Mn", "1a", 0, 0, 0], ["O", "2d", "1/3", "2/3", 0.7519]], "relaxed_in": "r²SCAN+U (U = 1.7 eV on Mn)", "starting_structure": "a measured one from the Crystallography Open Database"}, "ground_state": {"method": "r²SCAN+U", "program": "dft", "energy_above_hull_meV_per_atom": 6, "magnetic_order": "antiferromagnetic"}, "notes_on_the_results": {"notes": ["In the calculated order, spins are opposed in 2/3 of the Mn–Mn pairs at 3.17 Å. The real crystal's pattern can be another.", "Spin–orbit coupling is added to the collinear state by second variation. In r²SCAN the spin moments within atomic spheres are Mn ±4.24, O ±0.04 μB. This calculation leaves out the U, so its moments and gap differ from the ground state's. Without spin–orbit coupling, and on a rough k-mesh, the gap is about 3.0 eV.", "The easiest direction comes out as [0.50 1 −0.23]. Spins along [0.42 0.84 1] cost 0.0142 meV per magnetic atom more, and along a, the hardest, 0.1016. The barrier between the first two is K = 0.050 MJ/m³. K is less than semilocal functionals usually miss by in an insulator, so which direction is easier isn't settled. The order has less symmetry than the crystal, and this is for the domain whose spins are reversed by the shortest step along [110] and kept by that along a.", "In meV per magnetic atom, the energy along [0.42 0.84 1] less that along [0.50 1 −0.23] is made of +0.0054 from spin–orbit coupling in second variation and +0.0088 from the dipolar fields between the atoms (without a sample's shape). Half the change in each element's spin–orbit energy is Li +0.0000, Mn +0.0053, O −0.0001. That splits what two elements cause together equally between them, and would add up to the first part if second order were exact.", "Orbital moments are means over a site's atoms, projected on orthogonalised (Löwdin) atomic orbitals, in second variation, and positive where parallel to the atom's spin.", "The dipolar part is summed over the spin density of the run without spin–orbit coupling. It leaves out each atom's field on itself, taking an atom to be all the points that lie nearest to it. With touching spheres as the atoms, it would be +0.0099 meV per magnetic atom, in place of +0.0088.", "In its projected form, r²SCAN sees the spin density only along the direction that is being tested, so a tilt of the spins away from that direction has no exchange field.", "The finest k-mesh has 400 points, with a smearing of 0.05 eV. The directions are compared by their free energies at that smearing. The PAW data and the cutoff, of 594 eV, are the defaults of the DFT code.", "The remaining notes are on the crystal's structure and ground state.", "In its magnetic order, a distortion shifts atoms by up to 0.02 Å, which is averaged out in the structure that is given."]}, "run_times": {"this_property": ["r²SCAN single point (20 atoms, 50 k-points, spin-polarised): 22 s on 4 vCPUs (Intel Xeon).", "NumPy and SciPy, dipolar sum over the spin density: 16 s on 4 vCPUs (Intel Xeon).", "r²SCAN single point with force-theorem magnetic anisotropy, continued from the converged state, 2 runs (20 atoms, 50 k-points, spin-polarised): 93 s and 4.8 min (400-point k-mesh for the non-self-consistent bands) on 4 vCPUs (Intel Xeon).", "Together these used 28 vCPU-minutes."]}}